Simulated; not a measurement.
{"formula": "Fr2OsCl6", "space_group": "Fm-3m", "property": "relaxed structure and formation energy", "method": {"name": "r²SCAN+rVV10", "program": "dft", "known_error": "On compounds with a large volume per atom in our tests, it missed measured formation enthalpies by 0.06 eV per atom and volumes by 1.7% on average."}, "notes": ["A learned potential took the relaxation's first steps, and DFT finished it. No distortion of lower symmetry was looked for, except any that an order of spins or orbitals brings, so the crystal may be unstable against one.", "The hull is built from a list of measured and predicted phases of these elements, in the same method. Most of those were relaxed by a learned potential and then loosely by DFT, which in a few left the potential's cell as it was.", "The formation energy is relative to bcc Fr (a calculated form, as the solid has never been made), hcp Os and Cl₂ molecules.", "Our list of phases has no other structure of this formula, so none was compared.", "Nearly all the compounds of Fr from which the hull is built are copies of like elements' compounds, so a missing competing phase is likelier than usual.", "Francium has no stable isotope, so this crystal is radioactive.", "Without a U, the gap in r²SCAN+rVV10 of a compound with moments on an open d shell can be several times too narrow.", "The calculation leaves out spin–orbit coupling, which is strong on Os, and can change or remove the moments, and with them the order and any gap.", "r²SCAN+rVV10 can choose the wrong magnetic order, or give one to a crystal that really has none."], "caution": "Some of these results are doubtful; see the notes after them.", "values": {"formation_energy_eV_per_atom": -1.523, "energy_above_hull_meV_per_atom": 0, "band_gap_eV": 0.42, "gap_is_direct": true, "least_direct_gap_eV": 0.42, "density_g_per_cm3": 5.18, "volume_Å3_per_atom": 30.26, "magnetic_order": "ferromagnetic", "kind_of_order_is_decided_in_this_method": true, "net_moment_μB_per_formula_unit": 2.0, "dimensions_of_bonding": 3, "is_polar": false, "nearest_neighbours_Å": {"Os–Cl": 2.35, "Fr–Cl": 3.64}, "neighbours": {"Fr": "12 Cl at 3.64 Å [FrCl₁₂ cuboctahedron]", "Os": "6 Cl at 2.35 Å [OsCl₆ octahedron]", "Cl": "1 Os at 2.35 Å and 4 Fr at 3.64 Å"}, "lowest_mixture_of_other_formulas": [{"formula": "FrOsCl6", "space_group": "C2/c", "share_of_atoms": 0.444, "formation_energy_eV_per_atom": -1.181, "structure_is_by_analogy": true}, {"formula": "Fr3Os2Cl9", "space_group": "P6_3/mmc", "share_of_atoms": 0.389, "formation_energy_eV_per_atom": -1.412, "structure_is_by_analogy": true}, {"formula": "FrCl", "space_group": "Pm-3m", "share_of_atoms": 0.167, "formation_energy_eV_per_atom": -2.266, "structure_is_by_analogy": true}], "energy_above_that_mixture_meV_per_atom": -71}, "structure": {"cell": {"a": 10.289}, "sites": [["Fr", "8c", 0.25, 0.25, 0.25], ["Os", "4a", 0, 0, 0], ["Cl", "24e", 0.2281, 0, 0]], "relaxed_in": "r²SCAN+rVV10", "before_relaxation": {"source": "a guess, made by putting other elements into another crystal's structure, with its cell estimated from like compounds, by learned potentials and a fit to DFT's volumes", "space_group": "Fm-3m", "cell": {"a": 10.318}, "sites": [["Fr", "8c", 0.25, 0.25, 0.25], ["Os", "4a", 0, 0, 0], ["Cl", "24e", 0.2293, 0, 0]]}}, "notes_on_the_results": {"notes": ["The relaxed crystal is itself among the listed phases, one built by analogy with a form of Cs₂ReCl₆.", "A distortion to a lower symmetry shifts atoms by up to 0.01 Å, which is averaged out in the structure that is given.", "The band gap is direct, at a point near k = (0.55, 0.29, 0.26). Both edges of the gap belong to the minority spin. The valence bands are as high at a point near k = (0.56, 0.5, 0.06), to within 0.01 eV. Here k is in the reciprocal axes of the conventional cell.", "Its bands and formation energy have no values with spin–orbit coupling, since the further runs for that didn't find the crystal's gap again, even without the coupling. In r²SCAN+rVV10 their gaps are 0.17 eV with it and none without it, on their own k-mesh.", "By the formula's charges, its Os has four 5d electrons, and in an octahedron spin–orbit coupling usually leaves such an ion with no moment (J = 0). So the real crystal may well have no moments on Os, and no order of them. In our tests K₂OsBr₆ and Ba₂YIrO₆ kept their moments even with the coupling, though both are really non-magnetic (Warzanowski et al., doi:10.1103/PhysRevB.108.125120, 2023; and Hammerath et al., arXiv:1707.06027, 2017)."]}, "run_times": {"relaxation_and_ground_state": ["The learned potential PET-MAD, first guess at the structure, which DFT may not use (9 atoms): 19 s on 4 vCPUs (AMD EPYC).", "r²SCAN+rVV10 single point, 13 runs (9 atoms): from 12 s (5×5×5 k-mesh, light settings) to 66 s (7×7×7 k-mesh, spin-polarised) on 4 vCPUs (Intel Xeon), summing to 7.2 min.", "r²SCAN+rVV10 single point, 7 runs (spin-polarised): from 13 s (18 atoms, 64 k-points, light settings) to 1.9 min (36 atoms, 64 k-points, light settings) on 16 vCPUs, summing to 4.2 min.", "r²SCAN+rVV10 relaxation, 4 runs (spin-polarised): from 25 s (9 atoms, 5×5×5 k-mesh, 4 steps) to 5.0 min (18 atoms, 36 k-points, 9 steps) on 16 vCPUs, summing to 8.6 min.", "r²SCAN+rVV10 single point with band energies, 3 runs (9 atoms, 5×5×5 k-mesh, spin-polarised): from 24 s (bands at 42 k-points) to 29 s (bands at 64 k-points) on 16 vCPUs (Intel Xeon), summing to 78 s.", "r²SCAN+rVV10 single point with band energies (9 atoms, 50 k-points, bands at 19 k-points, spin-polarised): 60 s on 4 vCPUs (Intel Xeon).", "r²SCAN+rVV10+SOC single point with band energies, 2 runs (9 atoms, 50 k-points): 1.7 min (bands at 19 k-points) and 2.4 min (with a search for the band edges over many further k-points) on 16 vCPUs.", "Together these used 5.4 vCPU-hours."]}}